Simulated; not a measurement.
{"title": "On bare bixbyite In₂O₃(111), Htfac hands one tfac to one In atom, while the rest of it bonds to an O atom", "sort": "barrier of a ligand's transfer to an oxide", "process": "A model of a step in thermal atomic layer etching. Materials and reagents are varied systematically, so this pair needn't be a known or workable etch.", "equation": "O* + Htfac → O–H* + tfac*", "notation": "A star marks what is bound to the surface. Each gas is the one written molecule, though some would condense or form dimers, as those of Al and Ga do strongly. tfac is trifluoroacetylacetonate.", "surface": "bare bixbyite In₂O₃(111). The reacting atom is one of the top In atoms, chosen for its low coordination. It starts with 5 O as neighbours. Only paths that hand the ligand to that atom were searched.", "series": [{"series": "On oxides, Htfac hands one tfac to a metal atom, while the rest of it bonds to an O atom", "what_changes": "the surface", "here": "bare bixbyite In₂O₃(111)"}, {"series": "On the (111) face of a bixbyite oxide, Htfac hands one tfac to a metal atom, while the rest of it bonds to an O atom", "what_changes": "the compound", "here": "In₂O₃"}, {"series": "On bare bixbyite In₂O₃(111), HL hands one L to one In atom, while the rest of it bonds to an O atom", "what_changes": "the ligand L", "here": "tfac"}], "method": {"slab": "The slab was cut from the bulk crystal, with 3 trilayers, of which the lowest is held. Its back is bare and relaxed. For this record DFT relaxed all but the 40 held atoms of the slab's 120 (In₄₈O₇₂), in a periodic cell of 14.32 by 14.32 Å at 120° (1.78 nm²) that is 27.5 Å high.", "dft": "Plane-wave PAW DFT, with a cutoff of 570 eV (around which the plane waves fade out), the Γ point alone, Gaussian smearing of 0.02 eV and a dipole correction. Each gas is one molecule in a box, at the same cutoff. Structures were converged on r²SCAN+rVV10's own forces, to 0.03 eV/Å unless a doubt says otherwise, by our optimiser, in which a learned potential only chooses the next point. Each energy is then a single point with a search for lower electronic states, magnetic ones included. The values in HSE06-D3(BJ), rev-vdW-DF2, RPBE and ωB97M-V are such single points on r²SCAN+rVV10's structures, and not those methods' own minima or saddles. RPBE has no dispersion term, so can put a state that dispersion binds, as it does a large adsorbed molecule, far too high.", "search": "Paths were searched with the potential PET-MAD (PET-MAD-S 1.6, learned from r²SCAN without spin), with D3(BJ) added. From 16 choices of reacting atoms it relaxed 224 poses with the bonds half made, tried to climb from 33 of them to saddles, and drove the bonds from 20 other starts, and found 22 paths, repeats included. The choices were of these sorts: H goes to a bridging O of the same In atom; H goes to a bridging O that isn't bonded to that In atom. One of the lowest paths was then tried in DFT. A lower path, or another reaction altogether, may exist. Any barrier between the gas and the path's start wasn't searched for in DFT."}, "known_errors": ["This sort of step hasn't been checked against measurements on surfaces.", "A search with twice the effort and another seed led DFT to a highest saddle or a product over 0.1 eV lower in 8 of 28 repeated cases (by up to 1.19 eV), and to another sort of outcome in 3. On bare oxides alone, it found a lower one in 4 of 7. A finer k-mesh changed 14 cases' energies by 0.003 eV on average (0.4% of their mean size), and by at most 0.01.", "Molecules and crystals passed our check of the changes between like cases, against measured or tabulated enthalpies, which include the vibrations that these energies lack. r²SCAN+rVV10's mean errors, with their shares of the enthalpies' mean size, were 0.17 eV (5%) for 19 sublimations of halides, 0.10 eV (9%) for 13 gaseous dimers and adducts, 0.31 eV (33%) for 9 gas reactions that each exchange two to four F for Cl (half of it from InF₃ alone) and 0.33 eV (35%) for 4 reactions that form gaseous acetylacetonates. In the first two groups its values mostly lie above the enthalpies. On r²SCAN+rVV10's structures the four shares were 4, 8, 50 and 52% in HSE06-D3(BJ); 11, 10, 39 and 46% in rev-vdW-DF2; 43, 42, 41 and 53% in RPBE; 4, 5, 35 and 24% in ωB97M-V.", "Energies are electronic ones, extrapolated to no smearing, with no zero-point, thermal or entropy terms and no spin–orbit coupling. They hold for this slab and coverage, and the slab's size wasn't varied for this case."], "reacting_bonds": {"site_and_mechanism": "H goes to a bridging O of the same In atom", "bonds_to_form": ["O122–In107", "H121–O109"], "bonds_to_break": ["H121–O131"], "bonds_free_to_break_or_stay": ["O109–In107"]}, "outcome": "No barrier was found along this path. DFT followed it downhill to the reacted state. It starts 0.32 eV below the reactants apart, with the gas's nearest atom 3.0 Å from one of the surface's. The gas can also stay whole, as the adsorbed complex, and the barrier from that is unknown.", "values": [{"quantity": "barrier from the path's start to its end", "definition": "No saddle was found, in r²SCAN+rVV10. The other methods didn't test that.", "eV": {"r²SCAN+rVV10": 0.0}}, {"quantity": "adsorption energy", "definition": "The energy of the adsorbed complex less that of the reactants apart. It's negative where the gas binds, before it reacts. Only places near the reacting sites were searched.", "eV": {"r²SCAN+rVV10": -1.39, "HSE06-D3(BJ)": -1.2, "rev-vdW-DF2": -0.96, "RPBE": 0.39, "ωB97M-V": -1.4}, "agreement": "The slab's 4 methods with dispersion agree on the sign, and span 0.44 eV, or 32% of r²SCAN+rVV10's value. RPBE, without dispersion, has the opposite sign to r²SCAN+rVV10."}, {"quantity": "reaction energy", "definition": "The energy of the path's end less that of the reactants apart. It's negative where the step releases energy. The product is the minimum in which this path ends, and may not be the lowest.", "eV": {"r²SCAN+rVV10": -1.58, "HSE06-D3(BJ)": -1.49, "rev-vdW-DF2": -1.06, "RPBE": 0.19, "ωB97M-V": -1.64}, "agreement": "The slab's 4 methods with dispersion agree on the sign, and span 0.58 eV, or 37% of r²SCAN+rVV10's value. RPBE, without dispersion, has the opposite sign to r²SCAN+rVV10."}, {"quantity": "reaction energy to the lowest product found", "definition": "The same equation's energy, to a product that DFT relaxed from a given start, which was adapted from a like gas's structure on this face. No path to that product is given. This case's series take this value. Its route or site: H goes to a bridging O that isn't bonded to that In atom. In it In107 is bonded to O116, O78, O109, O110 and O89; O119 is bonded to H121, In100, In105 and In98; H121 is bonded to O119; O122 is bonded to C123 and In94; O131 is bonded to C129 and In105. In that product the ligand is mainly on another metal atom than the reacting one.", "eV": {"r²SCAN+rVV10": -2.92, "HSE06-D3(BJ)": -2.76, "rev-vdW-DF2": -2.27, "RPBE": -0.87, "ωB97M-V": -3.04}, "agreement": "The slab's 4 methods with dispersion agree on the sign, and span 0.77 eV, or 26% of r²SCAN+rVV10's value. RPBE, without dispersion, has the same sign as r²SCAN+rVV10."}, {"quantity": "reaction energy once the surface has settled", "definition": "The same equation's energy, with the surface after in the lowest form that a separate search found for the ligand on that atom. It was relaxed by DFT, at a cutoff of 570 eV throughout, and no path to it was calculated. This record's doubts don't cover that form. The surface's own O may have changed sites or bonds in it.", "eV": {"rev-vdW-DF2": -1.68, "RPBE": -0.15, "HSE06-D3(BJ)": -2.21, "ωB97M-V": -2.53}}], "states": {"about": "All of these are r²SCAN+rVV10's, unless a key names another method. An atom's number is its place in the cell, and a bonded neighbour is any atom within about 1.3 times the sum of the covalent radii, which at a saddle can be a mere contact. Energies count from the surface before the step, with any arriving gas far away. Stiff vibrations are the harmonic ones above 1300 cm⁻¹, of the atoms around the reacting bonds alone. A slab's gap and edges are those of the whole thin slab at its k-points, surface states and underside included, so they aren't the material's own. Where a molecule has no bound empty level, its LUMO is a state of its box. The dipole is the whole cell's, and is positive where its positive end is on top.", "in_order": [{"state": "the surface before the step", "is": "a minimum", "lengths_Å": {"O109–In107": 2.13}, "bonded_neighbours_Å": {"In107": "O116 2.10, O78 2.13, O109 2.13, O110 2.15, O89 2.30", "O109": "In107 2.13, In106 2.15, In99 2.16"}, "bader_charges_e": {"In107": 1.91, "O109": -1.26}, "gap_eV": {"r²SCAN+rVV10": 1.42, "HSE06-D3(BJ)": 2.39}, "band_edges_from_the_vacuum_eV": {"r²SCAN+rVV10": {"highest_filled": -6.51, "lowest_empty": -5.09}, "HSE06-D3(BJ)": {"highest_filled": -7.19, "lowest_empty": -4.8}}, "dipole_e_Å": 0.0}, {"state": "the arriving gas", "is": "a molecule of C₅H₅O₂F₃", "lengths_Å": {"H121–O131": 1.02}, "stiff_vibrations_per_cm": [1361, 1567, 1639, 2763], "bonded_neighbours_Å": {"H121": "O131 1.02", "O122": "C123 1.24", "O131": "H121 1.02, C129 1.31"}, "bader_charges_e": {"H121": 0.65, "O122": -1.16, "O131": -1.19}, "homo_lumo_gap_eV": {"r²SCAN+rVV10": 3.8, "HSE06-D3(BJ)": 4.66}}, {"state": "the adsorbed complex", "is": "a minimum off the path, the lowest that was found with the gas whole, which may lie at another site", "energy_eV": -1.39, "lengths_Å": {"H121–O131": 1.0, "O122–In102": 2.45, "F126–In94": 2.63}, "stiff_vibrations_per_cm": [1336, 1463, 1562, 3120], "bonded_neighbours_Å": {"In94": "O91 2.09, O112 2.10, O69 2.15, O86 2.18, O92 2.20", "In102": "O114 2.09, O89 2.15, O110 2.18, O75 2.19, O91 2.28, O122 2.45", "H121": "O131 1.00", "O122": "C123 1.26, In102 2.45", "F126": "C124 1.36", "O131": "H121 1.00, C129 1.32"}, "bader_charges_e": {"In94": 1.92, "In102": 1.96, "H121": 0.65, "O122": -1.21, "F126": -0.68, "O131": -1.2, "sum over the atoms from the gas": -0.02}, "gap_eV": {"r²SCAN+rVV10": 1.45, "HSE06-D3(BJ)": 2.43}, "dipole_e_Å": 0.54, "other_bonds_since_the_reactants": "In102–O122 formed"}, {"state": "the path's start", "is": "no minimum, but the point from which DFT's free relaxation began, as the potential's search placed it", "energy_eV": -0.32, "lengths_Å": {"O122–In107": 3.43, "H121–O109": 3.0, "H121–O131": 1.0, "O109–In107": 2.14}}, {"state": "the path's end", "is": "a minimum", "energy_eV": -1.58, "lengths_Å": {"O122–In107": 2.33, "H121–O109": 0.99, "H121–O131": 1.99, "O109–In107": 2.23}, "stiff_vibrations_per_cm": [1417, 1586, 3386], "bonded_neighbours_Å": {"In107": "O116 2.10, O110 2.13, O78 2.17, O109 2.23, O89 2.24, O122 2.33", "O109": "H121 0.99, In106 2.18, In107 2.23, In99 2.38", "H121": "O109 0.99", "O122": "C123 1.26, In107 2.33", "O131": "C129 1.28, In99 2.23"}, "bader_charges_e": {"In107": 1.97, "O109": -1.27, "H121": 0.63, "O122": -1.23, "O131": -1.26, "sum over the atoms from the gas": -0.15}, "gap_eV": {"r²SCAN+rVV10": 1.46, "HSE06-D3(BJ)": 2.23}, "dipole_e_Å": -0.02, "other_bonds_since_the_reactants": "In99–O131 formed"}]}, "structures": {"about": "Positions in Å of the reacting groups and the atoms that hold them, with the vacuum along +z. The minima and saddles are r²SCAN+rVV10's. The slab is periodic in its plane, so two bonded atoms may be printed a cell apart.", "the path's start": "O78 5.51 3.11 11.01; O89 3.23 4.23 12.37; In99 7.04 0.09 12.85; In106 8.95 2.87 13.10; In107 5.15 3.21 13.13; O109 6.96 2.15 13.51; O110 5.53 5.30 13.48; O116 3.66 1.82 13.58; H121 6.40 2.60 16.43; O122 4.92 3.29 16.55; C123 4.69 3.02 17.74; C124 3.35 3.47 18.36; F125 3.57 4.33 19.37; F126 2.56 4.07 17.47; F127 2.69 2.42 18.87; C128 5.58 2.34 18.60; C129 6.80 1.92 18.13; C130 7.82 1.22 18.95; O131 7.17 2.13 16.88; H132 5.30 2.15 19.63; H133 8.10 0.29 18.47; H134 8.72 1.84 19.02; H135 7.44 1.02 19.96", "the path's end": "O78 5.51 3.13 11.04; O89 3.21 4.26 12.38; In99 7.15 -0.03 12.96; In106 9.12 2.93 13.05; In107 5.08 3.31 13.16; O109 7.06 2.31 13.37; O110 5.52 5.37 13.45; O116 3.66 1.80 13.48; H121 6.94 2.17 14.34; O122 5.56 2.79 15.38; C123 4.86 1.94 15.99; C124 3.46 2.42 16.44; F125 3.51 2.83 17.72; F126 3.05 3.48 15.71; F127 2.52 1.48 16.34; C128 5.21 0.64 16.38; C129 6.33 -0.08 15.93; C130 6.51 -1.50 16.40; O131 7.23 0.37 15.14; H132 4.50 0.11 16.99; H133 6.70 -2.13 15.54; H134 7.39 -1.54 17.04; H135 5.65 -1.87 16.96"}, "run_times": ["search for a molecule's low forms with the learned potential OrbMol-v2 (15 atoms): 101 s on 8 vCPUs (AMD EPYC).", "search for the step's paths with the learned potential PET-MAD and D3(BJ) (135 atoms): 6,076 s on 16 vCPUs (AMD EPYC).", "r²SCAN+rVV10 relaxation, with the learned potential PET-MAD choosing the steps, 11 runs (120 to 135 atoms): 43 to 508 s each on 16 vCPUs (AMD EPYC, AMD EPYC 9755, Intel Xeon).", "r²SCAN+rVV10 single point, with a search for lower electronic states, 13 runs (120 to 135 atoms): 70 to 393 s each on 16 vCPUs (AMD EPYC, AMD EPYC 9755, Intel Xeon).", "r²SCAN+rVV10 relaxation of a molecule in the DFT code, with the learned potential PET-MAD choosing the steps (15 atoms): 207 s on 8 vCPUs (Intel Xeon).", "r²SCAN+rVV10 single point of a molecule in the DFT code, with a search for lower electronic states (15 atoms): 65 s on 8 vCPUs (AMD EPYC).", "r²SCAN+rVV10 search for saddles and their ends in the DFT code, with the learned potential PET-MAD choosing the steps (135 atoms): 666 s on 16 vCPUs (Intel Xeon).", "rev-vdW-DF2 single point of a molecule in the DFT code, with a search for lower electronic states (15 atoms): 43 s on 8 vCPUs (Intel Xeon).", "RPBE single point of a molecule in the DFT code, with a search for lower electronic states (15 atoms): 17 s on 8 vCPUs (AMD EPYC).", "HSE06-D3(BJ) single point of a molecule in the DFT code, with a search for lower electronic states, 2 runs (15 atoms): 9 to 19 s each on one H200.", "ωB97M-V single point of a molecule in the DFT code, with a search for lower electronic states, 2 runs (15 atoms): 18 to 22 s each on one H200.", "rev-vdW-DF2 single point, with a search for lower electronic states, 3 runs (120 to 135 atoms): 56 to 208 s each on 16 vCPUs (AMD EPYC, AMD EPYC 9755).", "RPBE single point, with a search for lower electronic states, 3 runs (120 to 135 atoms): 35 to 122 s each on 16 vCPUs (AMD EPYC, AMD EPYC 9755).", "HSE06-D3(BJ) single point, with a search for lower electronic states, 3 runs (120 to 135 atoms): 15 to 29 s each on one H100.", "ωB97M-V single point, with a search for lower electronic states (120 atoms): 31 s on one H200.", "rev-vdW-DF2 single points on 2 structures in the DFT code, with a search for lower electronic states (135 atoms): 209 s on 16 vCPUs (AMD EPYC).", "RPBE single points on 2 structures in the DFT code, with a search for lower electronic states (135 atoms): 647 s on 16 vCPUs (Intel Xeon).", "HSE06-D3(BJ) single points on 2 structures in the DFT code, with a search for lower electronic states (135 atoms): 952 s on 16 vCPUs (Intel Xeon).", "ωB97M-V single points on 2 structures in the DFT code, with a search for lower electronic states (135 atoms): 2,904 s on 16 vCPUs (AMD EPYC).", "r²SCAN+rVV10 force constants by finite differences in the DFT code, 3 runs (120 to 135 atoms): 1,022 to 1,195 s each on 16 vCPUs (AMD EPYC, Intel Xeon).", "r²SCAN+rVV10 force constants by finite differences in the DFT code (15 atoms): 349 s on 8 vCPUs (Intel Xeon).", "ωB97M-V single point, with a search for lower electronic states, 2 runs (135 atoms): 41 to 45 s each on one H100.", "search for low forms with the learned potential PET-MAD and D3(BJ), 3 runs (122 to 135 atoms): 1,278 to 2,356 s each on 16 vCPUs (AMD EPYC, Intel Xeon).", "search for low forms with the learned potential PET-MAD and D3(BJ), 2 runs (120 to 122 atoms): 1,525 to 2,192 s each on 32 vCPUs (AMD EPYC).", "r²SCAN+rVV10 relaxation of a molecule in the DFT code, with the learned potential OrbMol-v2 choosing the steps (15 atoms): 47 s on 16 vCPUs (AMD EPYC).", "r²SCAN+rVV10 single point of a molecule in the DFT code, with a search for lower electronic states (15 atoms): 43 s on 16 vCPUs (AMD EPYC).", "rev-vdW-DF2 single point of a molecule in the DFT code, with a search for lower electronic states (15 atoms): 20 s on 16 vCPUs (AMD EPYC).", "RPBE single point of a molecule in the DFT code, with a search for lower electronic states (15 atoms): 10 s on 16 vCPUs (AMD EPYC)."]}